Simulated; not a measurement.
{"formula": "WO3", "space_group": "Pbcn", "property": "quasiparticle band gap", "method": {"name": "G₀W₀ from r²SCAN, without phonons or spin–orbit coupling, but for the values that name the coupling", "program": "dft", "known_error": "In our tests on 47 oxides of early transition metals, G₀W₀ from r²SCAN was nearly always too wide: by 0.3 eV on average against ten band gaps, and by 1.2 against 37 edges of absorption. With Ti, V or Cr that is probably partly because our basis is incomplete."}, "notes": ["For the gap with spin–orbit coupling, each band edge is moved as the coupling moves it in r²SCAN.", "Excitons absorb light below this gap: by some tens of meV in a covalent semiconductor, by up to several tenths of an eV in an oxide, and by 1 to 4 eV where molecular ions or separate groups, such as NO₂⁻ or VO₄³⁻, hold them.", "The DFT code gives the quasiparticle levels, and our own scripts extrapolate them in plane waves and k-points and interpolate them onto a denser mesh of k-points.", "Coordinates of k are in the reciprocal axes of the conventional cell.", "The remaining notes are on the crystal's structure and ground state.", "A measured crystal that otherwise matches it is reported with a distortion to a lower symmetry, which the calculated one lacks."], "values": {"band_gap_eV": 3.13, "gap_type": "direct, or nearly so", "valence_top_at": "Γ", "conduction_bottom_at": "Γ", "least_direct_gap_eV": 3.13, "numerical_error_eV": 0.08, "quasiparticle_weight_at_valence_top": 0.73, "quasiparticle_weight_at_conduction_bottom": 0.79, "gap_between_the_same_states_in_r²SCAN_eV": 2.03, "gap_between_the_same_states_with_bare_exchange_eV": 11.4, "band_gap_with_spin_orbit_eV": 3.05, "least_direct_gap_with_spin_orbit_eV": 3.05}, "measured": ["Measured on WO3 (phase not stated): band gap 2.7 eV (indirect, approximate).", "Measured on WO3 (phase not stated): band gap 2.8 eV (indirect, approximate).", "Measured on WO3 (P21/c): band gap 2.8 eV (approximate).", "Measured on WO3 (P21/c): smallest direct gap 3.5 eV (direct optical gap, photoelectrochemical)."], "structure": {"cell": {"a": 7.338, "b": 7.769, "c": 7.58}, "sites": [["W", "8d", 0.2482, 0.2181, 0.0279], ["O", "8d", 0.0004, 0.2206, 0.9655], ["O", "8d", 0.2144, 0.2424, 0.2594], ["O", "8d", 0.2181, 0.4948, 0.0122]], "relaxed_in": "r²SCAN", "starting_structure": "a calculated one from the Materials Project"}, "ground_state": {"method": "r²SCAN", "program": "dft", "energy_above_hull_meV_per_atom": 0, "band_gap_eV": 2.01, "band_gap_with_spin_orbit_eV": 1.94, "magnetic_order": "none"}, "notes_on_the_results": {"notes": ["Other k-points, in another valley or along a flat band, lie so near an edge in energy that whether the gap is direct is too close to tell. Taken at face value, the valence band is 0.02 eV lower at the zone-boundary point k = (0, 0.5, 0) than at Γ, and the conduction band is 0.03 eV higher at the zone-boundary point k = (0, 0.5, 0) than at Γ.", "On 16 k-points, with the screening and the empty bands cut off at 100 eV, G₀W₀'s gap is an unconverged 2.87 eV. Extrapolating the mesh, from 8 and 16 points, changes that by +0.03 eV. Extrapolating the basis, by runs with harder PAW files and cutoffs of up to 260 eV on a coarser mesh, and by a remainder that is fitted to higher cutoffs in small cells, changes it by +0.23 eV. The numerical error is about ±0.08 eV, mostly from the basis."]}, "run_times": {"this_property": ["G₀W₀@r²SCAN quasiparticle energies with their ground state, 3 runs (32 atoms): from 70 s (2×2×2 k-mesh, 1,109 bands, 100 eV screening cutoff) to 2.5 min (16 k-points, 1,109 bands, 100 eV screening cutoff) on 16 vCPUs, summing to 5.7 min.", "G₀W₀@r²SCAN quasiparticle energies with their ground state, 2 runs (32 atoms, 2 k-points): 43 s (1,109 bands, 100 eV screening cutoff) and 79 s (1,240 bands, 105 eV screening cutoff) on 4 vCPUs (AMD EPYC).", "G₀W₀@r²SCAN quasiparticle energies with their ground state (32 atoms, 2 k-points, 4,298 bands, 260 eV screening cutoff): 1.8 min on 60 vCPUs (AMD EPYC).", "r²SCAN+SOC single point with band energies (32 atoms, 3×3×3 k-mesh, with a search for the band edges over many further k-points): 33 s on 16 vCPUs (AMD EPYC).", "Together these used 3.6 vCPU-hours."]}}